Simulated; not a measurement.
{"formula": "Rb3HgNi2F9", "space_group": "P-3m1", "property": "relaxed structure and formation energy", "method": {"name": "r²SCAN+U (U = 2.4 eV on Ni)", "program": "dft", "known_error": "On oxides and halides with a U in our tests, it missed measured formation enthalpies by 0.03 eV per atom and volumes by 1% on average. Its competing phases and elements may have used any of our builds. Put on one zero, their energies agreed within 0.13 meV per atom in nine of ten, but about one magnetic run in fifty ended in another state."}, "notes": ["A learned potential took the relaxation's first steps, and DFT finished it. No distortion of lower symmetry was looked for, except any that an order of spins or orbitals brings, so the crystal may be unstable against one.", "The values with spin–orbit coupling rest on a further run, with no atom moved and the spins started along c. All the others leave it out.", "The hull is built from a list of measured and predicted phases of these elements, in the same method. Most of those were relaxed by a learned potential and then loosely by DFT, which in a few left the potential's cell as it was.", "The energies of the metals with a U, and of O₂, F₂ and Cl₂, each have a shift that is fitted to measured formation enthalpies.", "In our tests on fluorides of Cr and Co, the method favoured the metal's higher valence by about 0.2 eV per metal atom, which bears on the energy above the hull.", "A label such as Rb1 counts that element's sites, in the structure's order.", "The formation energy is relative to bcc Rb, solid Hg, Ni's fitted energy and F₂'s fitted energy.", "Our list of phases has no other structure of this formula, so none was compared.", "In our tests on five chlorides and bromides, the gap in r²SCAN with a U was up to 1.5 eV too narrow. We have tested no fluoride, whose gap may be several eV too narrow.", "r²SCAN+U can choose the wrong magnetic order, or give one to a crystal that really has none."], "values": {"formation_energy_eV_per_atom": -2.495, "energy_above_hull_meV_per_atom": 2, "band_gap_eV": 3.35, "gap_is_direct": false, "least_direct_gap_eV": 3.39, "density_g_per_cm3": 5.49, "volume_Å3_per_atom": 15.02, "magnetic_order": "antiferromagnetic", "kind_of_order_is_decided_in_this_method": true, "net_moment_μB_per_formula_unit": 0.0, "formation_energy_with_spin_orbit_eV_per_atom": -2.491, "band_gap_with_spin_orbit_eV": 3.28, "dimensions_of_bonding": 3, "is_polar": false, "nearest_neighbours_Å": {"Ni–F": 2.0, "Hg–F": 2.28, "Rb–F": 2.95}, "neighbours": {"Rb1": "12 F (6 at 2.95 and 6 at 2.97 Å) [RbF₁₂ cuboctahedron]", "Rb2": "12 F (3 at 2.97, 6 at 2.98 and 3 at 3.07 Å) [RbF₁₂ cuboctahedron]", "Hg": "6 F at 2.28 Å [HgF₆ octahedron]", "Ni": "6 F (3 at 2.00 and 3 at 2.05 Å) [NiF₆ octahedron]", "F1": "2 Ni at 2.05 Å (180° apart) and 4 Rb at 2.97 Å", "F2": "1 Ni at 2.00 Å, 1 Hg at 2.28 Å (Ni–F–Hg 180°) and 4 Rb (1 at 2.95, 2 at 2.98 and 1 at 3.07 Å)"}, "shortest_distances_of_other_pairs_Å": {"Rb–Ni": 3.54, "Rb–Hg": 3.66}, "lowest_mixture_of_other_formulas": [{"formula": "Rb2HgNiF6", "space_group": "Fm-3m", "share_of_atoms": 0.667, "formation_energy_eV_per_atom": -2.422, "structure_is_from": "our own calculations"}, {"formula": "RbNiF3", "space_group": "P6_3/mmc", "share_of_atoms": 0.333, "formation_energy_eV_per_atom": -2.647, "structure_is_from": "the Materials Project"}], "energy_above_that_mixture_meV_per_atom": 2}, "structure": {"cell": {"a": 5.948, "c": 7.353}, "sites": [["Rb", "1a", 0, 0, 0], ["Rb", "2d", "1/3", "2/3", 0.3297], ["Hg", "1b", 0, 0, 0.5], ["Ni", "2d", "1/3", "2/3", 0.8482], ["F", "3e", 0.5, 0, 0], ["F", "6i", 0.1773, 0.8227, 0.6857]], "relaxed_in": "r²SCAN+U (U = 2.4 eV on Ni)", "before_relaxation": {"source": "a calculated one from the Alexandria database", "space_group": "P-3m1", "cell": {"a": 6.036, "c": 7.462}, "sites": [["Rb", "1a", 0, 0, 0], ["Rb", "2d", "1/3", "2/3", 0.3297], ["Hg", "1b", 0, 0, 0.5], ["Ni", "2d", "1/3", "2/3", 0.8482], ["F", "3e", 0.5, 0, 0], ["F", "6i", 0.1774, 0.8226, 0.686]]}}, "notes_on_the_results": {"notes": ["Through its 6 F, Hg shares corners with 6 Ni. Through its 6 F, Ni shares corners with 3 Hg and 3 Ni (Ni–F–Ni 180°). That count leaves out Rb.", "Occupations of the d shells' natural orbitals, out of 1 for each spin, with U = 2.4 eV on Ni: Ni, majority 1.00 × 3, 0.99 × 2 and minority 1.00 × 3, 0.10 × 2.", "The band gap is indirect, from K to Γ. The least direct gap lies at Γ."]}, "run_times": {"relaxation_and_ground_state": ["The learned potential PET-OMat, first guess at the structure, which DFT may not use (15 atoms): 11 s on 4 vCPUs (AMD EPYC).", "r²SCAN+U single point, 7 runs: from 8 s (15 atoms, 36 k-points, light settings) to 34 s (30 atoms, 24 k-points, spin-polarised, light settings) on 4 vCPUs (Intel Xeon), summing to 2.5 min.", "r²SCAN+U single point, 6 runs (spin-polarised): from 9 s (30 atoms, 18 k-points, light settings) to 25 s (15 atoms, 240 k-points) on 16 vCPUs (Intel Xeon), summing to 82 s.", "r²SCAN+U relaxation (15 atoms, 48 k-points, spin-polarised, 5 steps): 10 s on 16 vCPUs (Intel Xeon).", "r²SCAN+U single point with band energies, 2 runs (15 atoms, 240 k-points, spin-polarised): 24 s (bands at 13 k-points) and 45 s (bands at 39 k-points) on 16 vCPUs (Intel Xeon).", "r²SCAN+U single point with band energies (15 atoms, 36 k-points, bands at 8 k-points, spin-polarised): 52 s on 4 vCPUs (Intel Xeon).", "r²SCAN+U+SOC single point with band energies (15 atoms, 36 k-points, bands at 8 k-points): 13 s on 16 vCPUs (Intel Xeon).", "Together these used 61 vCPU-minutes."]}}